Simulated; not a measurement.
{"material": "La(111) on NiSi(011) (MnP structure)", "family": "metal films on ceramics with which they would react", "design": {"metal": "La(111)", "substrate": "NiSi(011)"}, "interface": "La(111) on NiSi(011) (MnP structure)", "metal_structure": "fcc", "model": "A clean film on a clean face, at 0 K. It is strained to a common cell with at least six of its atoms to a layer, and never to a smaller one or a multiple of that, even where the two lattices match, so it usually meets the face at many different sites. The work of adhesion is the work to part them, or twice the metal's surface energy if that is less. The contact angle follows from it by the Young–Dupré equation.", "method": "r²SCAN+rVV10 with PAW at 450 eV, in the DFT code. The learned potential PET-MAD searched for the face's reconstruction and the film's placing, and DFT relaxed the lowest that it found, with the ceramic's lower half held and the film's outer layers rigid. There is no dipole correction. Each material's crystal and surface energy, and an insulator's band edges, were calculated once beforehand, and aren't among this design's timed runs.", "check_against_measurements": {"summary": "This method failed its check. On 45 pairs that would react, changes in the work of adhesion were 1.3 J/m² from those of liquid drops, mostly read at second hand, where 0.45 was allowed and predicting none gives 0.94. Under half of the large changes had the right sign. The drops' works were divided by 0.78, for temperature. A real drop lies on the products of its reaction, while this film lies on the unreacted crystal. The angle was not scored, and the height and any barrier are unchecked.", "properties": {}}, "caution": "Some of these results are doubtful; see the notes after them.", "work_of_adhesion_J_per_m2": 1.7, "work_to_part_J_per_m2": 3.15, "work_to_part_before_sides_relax_J_per_m2": 3.55, "work_to_part_by_PET_MAD_J_per_m2": 2.84, "given_back_as_sides_relax_J_per_m2": {"film": 0.31, "ceramic": 0.09}, "contact_angle_degrees": 0, "metal_surface_energy_J_per_m2": 0.85, "ceramic_surface_energy_mean_of_both_faces_J_per_m2": 1.97, "first_layer_above_highest_ceramic_atom_angstrom": 1.85, "first_layer_to_nearest_ceramic_atom": {"La–Si": {"least_angstrom": 2.9, "mean_angstrom": 3.04, "film_atoms": 8, "film_atoms_near_the_least": 8, "near_means_within_angstrom": 0.35}, "La–Ni": {"least_angstrom": 2.76, "mean_angstrom": 3.06, "film_atoms": 8, "film_atoms_near_the_least": 5, "near_means_within_angstrom": 0.35}}, "in_the_top_angstrom_of_a_cell_of_the_bare_face": "2 Si and 4 Ni", "area_angstrom2": 99.2, "film_principal_strains": [0.0355, 0.0107], "angle_as_laid_between_film_shortest_in_plane_bond_and_face_shortest_repeat_degrees": 0.0, "k_mesh": [4, 2, 1], "crystals": ["NiSi is indexed in Pnma, with a = 5.106 Å, b = 3.337 Å, c = 5.549 Å, as DFT relaxed it. It started from the Crystallography Open Database's entry 2300558, which PET-MAD relaxed first."], "structure_relaxed_by_PET_MAD": {"cell_angstrom": [[0.0, 6.475, 0.0], [-15.319, 0.0, 0.0], [0.0, 0.0, 29.362]], "elements": ["Si", "Si", "Si", "Si", "Si", "Si", "Ni", "Ni", "Ni", "Ni", "Ni", "Ni", "Ni", "Ni", "Ni", "Ni", "Ni", "Ni", "Si", "Si", "Si", "Si", "Si", "Si", "Si", "Si", "Si", "Si", "Si", "Si", "Ni", "Ni", "Ni", "Ni", "Ni", "Ni", "Ni", "Ni", "Ni", "Ni", "Ni", "Ni", "Si", "Si", "Si", "Si", "Si", "Si", "Si", "Si", "Si", "Si", "Si", "Si", "Ni", "Ni", "Ni", "Ni", "Ni", "Ni", "Ni", "Ni", "Ni", "Ni", "Ni", "Ni", "Si", "Si", "Si", "Si", "Si", "Si", "La", "La", "La", "La", "La", "La", "La", "La", "La", "La", "La", "La", "La", "La", "La", "La", "La", "La", "La", "La", "La", "La", "La", "La", "La", "La", "La", "La", "La", "La", "La", "La"], "positions_angstrom": [[-6.788, 2.811, 5.5], [-1.682, 2.811, 5.5], [-11.895, 2.811, 5.5], [-5.974, 6.049, 5.501], [-0.868, 6.049, 5.501], [-11.08, 6.049, 5.501], [-10.21, 1.52, 6.281], [-5.103, 1.52, 6.281], [-15.316, 1.52, 6.281], [-7.66, 4.756, 6.278], [-2.553, 4.756, 6.278], [-12.766, 4.756, 6.278], [-5.17, 4.122, 6.485], [-0.064, 4.122, 6.485], [-10.277, 4.122, 6.485], [-7.593, 0.884, 6.486], [-2.487, 0.884, 6.486], [-12.7, 0.884, 6.486], [-9.283, 6.051, 7.211], [-4.177, 6.051, 7.211], [-14.39, 6.051, 7.211], [-8.586, 2.815, 7.211], [-3.479, 2.815, 7.211], [-13.692, 2.815, 7.211], [-6.713, 4.282, 8.248], [-1.606, 4.282, 8.248], [-11.819, 4.282, 8.248], [-6.053, 1.044, 8.248], [-0.946, 1.044, 8.248], [-11.159, 1.044, 8.248], [-10.172, 2.973, 8.989], [-5.066, 2.973, 8.989], [-15.279, 2.973, 8.989], [-7.7, 6.211, 8.989], [-2.594, 6.211, 8.989], [-12.807, 6.211, 8.989], [-5.146, 5.637, 9.351], [-0.044, 5.658, 9.315], [-10.257, 5.642, 9.373], [-7.617, 2.423, 9.306], [-2.501, 2.412, 9.311], [-12.726, 2.404, 9.369], [-9.281, 1.11, 9.983], [-4.17, 1.105, 9.998], [-14.34, 1.062, 10.187], [-8.641, 4.298, 10.173], [-3.497, 4.314, 10.116], [-13.706, 4.345, 9.991], [-6.026, 2.594, 11.092], [-0.908, 2.537, 11.119], [-11.106, 2.572, 11.159], [-6.764, 5.742, 11.122], [-1.619, 5.785, 11.112], [-11.879, 5.805, 11.15], [-10.187, 4.498, 12.037], [-5.044, 4.515, 11.895], [-15.24, 4.479, 11.747], [-7.72, 1.244, 11.7], [-2.625, 1.255, 11.726], [-12.794, 1.275, 12.044], [-7.629, 3.831, 12.168], [-2.531, 3.852, 12.131], [-12.79, 3.848, 11.959], [-5.118, 0.596, 11.958], [-0.028, 0.606, 12.205], [-10.208, 0.609, 11.941], [-9.299, 2.495, 13.0], [-4.251, 2.566, 12.869], [-14.501, 2.605, 12.995], [-8.526, 5.844, 12.934], [-3.422, 5.888, 12.924], [-13.61, 5.783, 12.998], [-12.01, 10.057, 14.619], [-10.818, 6.798, 14.701], [-16.147, 11.283, 14.51], [-14.133, 7.392, 15.534], [-19.867, 10.889, 15.222], [-17.419, 8.067, 14.665], [-23.838, 10.598, 15.442], [-21.888, 7.696, 14.382], [-12.141, 6.4, 18.066], [-10.643, 9.664, 17.926], [-16.414, 6.285, 18.036], [-14.349, 9.934, 17.85], [-20.075, 6.734, 17.831], [-17.873, 9.6, 18.086], [-23.691, 6.672, 17.854], [-21.866, 9.699, 18.16], [-12.408, 10.851, 20.842], [-10.493, 7.613, 20.842], [-16.238, 10.851, 20.842], [-14.323, 7.613, 20.842], [-20.067, 10.851, 20.842], [-18.152, 7.613, 20.842], [-23.897, 10.851, 20.842], [-21.982, 7.613, 20.842], [-12.408, 13.009, 23.862], [-10.493, 9.771, 23.862], [-16.238, 13.009, 23.862], [-14.323, 9.771, 23.862], [-20.067, 13.009, 23.862], [-18.152, 9.771, 23.862], [-23.897, 13.009, 23.862], [-21.982, 9.771, 23.862]]}, "structure_relaxed_by_DFT": {"cell_angstrom": [[0.0, 6.475, 0.0], [-15.319, 0.0, 0.0], [0.0, 0.0, 29.362]], "elements": ["Si", "Si", "Si", "Si", "Si", "Si", "Ni", "Ni", "Ni", "Ni", "Ni", "Ni", "Ni", "Ni", "Ni", "Ni", "Ni", "Ni", "Si", "Si", "Si", "Si", "Si", "Si", "Si", "Si", "Si", "Si", "Si", "Si", "Ni", "Ni", "Ni", "Ni", "Ni", "Ni", "Ni", "Ni", "Ni", "Ni", "Ni", "Ni", "Si", "Si", "Si", "Si", "Si", "Si", "Si", "Si", "Si", "Si", "Si", "Si", "Ni", "Ni", "Ni", "Ni", "Ni", "Ni", "Ni", "Ni", "Ni", "Ni", "Ni", "Ni", "Si", "Si", "Si", "Si", "Si", "Si", "La", "La", "La", "La", "La", "La", "La", "La", "La", "La", "La", "La", "La", "La", "La", "La", "La", "La", "La", "La", "La", "La", "La", "La", "La", "La", "La", "La", "La", "La", "La", "La"], "positions_angstrom": [[-6.788, 2.811, 5.5], [-1.682, 2.811, 5.5], [-11.895, 2.811, 5.5], [-5.974, 6.049, 5.501], [-0.868, 6.049, 5.501], [-11.08, 6.049, 5.501], [-10.21, 1.52, 6.281], [-5.103, 1.52, 6.281], [-15.316, 1.52, 6.281], [-7.66, 4.756, 6.278], [-2.553, 4.756, 6.278], [-12.766, 4.756, 6.278], [-5.17, 4.122, 6.485], [-0.064, 4.122, 6.485], [-10.277, 4.122, 6.485], [-7.593, 0.884, 6.486], [-2.487, 0.884, 6.486], [-12.7, 0.884, 6.486], [-9.283, 6.051, 7.211], [-4.177, 6.051, 7.211], [-14.39, 6.051, 7.211], [-8.586, 2.815, 7.211], [-3.479, 2.815, 7.211], [-13.692, 2.815, 7.211], [-6.713, 4.282, 8.248], [-1.606, 4.282, 8.248], [-11.819, 4.282, 8.248], [-6.053, 1.044, 8.248], [-0.946, 1.044, 8.248], [-11.159, 1.044, 8.248], [-10.172, 2.973, 8.989], [-5.066, 2.973, 8.989], [-15.279, 2.973, 8.989], [-7.7, 6.211, 8.989], [-2.594, 6.211, 8.989], [-12.807, 6.211, 8.989], [-5.158, 5.632, 9.328], [-0.034, 5.642, 9.299], [-10.264, 5.63, 9.356], [-7.623, 2.407, 9.295], [-2.5, 2.4, 9.306], [-12.714, 2.391, 9.344], [-9.288, 1.1, 9.985], [-4.18, 1.093, 10.004], [-14.34, 1.063, 10.161], [-8.637, 4.296, 10.162], [-3.486, 4.321, 10.062], [-13.689, 4.333, 9.987], [-6.056, 2.578, 11.079], [-0.891, 2.528, 11.128], [-11.114, 2.58, 11.158], [-6.774, 5.747, 11.122], [-1.599, 5.784, 11.092], [-11.878, 5.818, 11.164], [-10.172, 4.513, 11.999], [-5.035, 4.502, 11.792], [-15.235, 4.47, 11.75], [-7.73, 1.232, 11.728], [-2.621, 1.244, 11.702], [-12.815, 1.284, 12.006], [-7.624, 3.847, 12.17], [-2.53, 3.844, 12.061], [-12.804, 3.862, 11.974], [-5.12, 0.588, 11.983], [-0.028, 0.61, 12.173], [-10.19, 0.624, 11.957], [-9.327, 2.547, 12.964], [-4.26, 2.574, 12.776], [-14.503, 2.59, 12.992], [-8.514, 5.834, 12.951], [-3.393, 5.857, 12.835], [-13.626, 5.808, 12.982], [-12.019, 10.055, 14.604], [-10.859, 6.82, 14.657], [-16.197, 11.242, 14.473], [-14.159, 7.397, 15.517], [-20.18, 10.989, 14.94], [-17.607, 8.01, 14.657], [-23.974, 10.618, 15.452], [-21.981, 7.833, 14.407], [-12.077, 6.39, 18.054], [-10.654, 9.634, 17.999], [-16.412, 6.404, 18.03], [-14.301, 10.032, 17.922], [-20.018, 6.641, 17.759], [-17.953, 9.682, 17.897], [-23.722, 6.77, 17.896], [-21.822, 9.66, 18.028], [-12.356, 10.853, 20.938], [-10.442, 7.616, 20.938], [-16.186, 10.853, 20.938], [-14.271, 7.616, 20.938], [-20.016, 10.853, 20.938], [-18.101, 7.616, 20.938], [-23.846, 10.853, 20.938], [-21.931, 7.616, 20.938], [-12.356, 13.011, 23.958], [-10.442, 9.774, 23.958], [-16.186, 13.011, 23.958], [-14.271, 9.774, 23.958], [-20.016, 13.011, 23.958], [-18.101, 9.774, 23.958], [-23.846, 13.011, 23.958], [-21.931, 9.774, 23.958]]}, "work_of_adhesion_is_capped": "The calculated work to part is larger than the metal's own work of cohesion, so the work of adhesion is the latter. The work to part is the interface's, and a margin of under about 0.1 J/m² doesn't settle which would break first.", "notes_on_the_results": {"warnings": ["The first layer's atoms have moved sideways against one another by 0.5 Å in rms, so that layer has turned or rearranged under the rest of the film, and the results are for that structure. In PET-MAD this placing takes 2.84 J/m² to part, against a median of 2.76 for all 16.", "Relaxed from where they part, the two sides would give 3.26 J/m². The work to part is less, since a side lies lower when it's relaxed as it was first made.", "By PET-MAD's energies of known phases, these two would react, by 0.44 eV an atom. This is their contact before any new phase has grown."]}, "run_times": ["search of a film's placings with PET-MAD (104 atoms): 75 s on 16 vCPUs (AMD EPYC).", "r²SCAN+rVV10 relaxation of a slab, 5 runs (32 to 104 atoms): 67 to 1,227 s each on 16 vCPUs (Intel Xeon)."]}